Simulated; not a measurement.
{"formula": "Na3Am2(BO3)3", "space_group": "Amm2", "property": "effective masses", "method": {"name": "r²SCAN without spin–orbit coupling or phonons, as the bare bands' conductivity masses, averaged over each edge's carriers at 300 K", "program": "The DFT code and BoltzTraP2 26.3.1"}, "notes": ["A carrier's mass is the harmonic mean over directions.", "The distance to the next band is the least at one k-point, among the states within 0.1 eV of the edge.", "The moments are held in their order, which a real crystal may have lost at 300 K. Another order, even of nearly the same energy, can halve or double a heavy mass.", "Values are capped at 50 mₑ. A heavier mass is only rough, and the interpolation's noise can make it far too light.", "In reality an actinide's 5f bands are much changed by spin–orbit coupling and by correlation, which are left out, so the figures for any edge that is made of them are only a rough guide.", "Coordinates of k are in the reciprocal axes of the conventional cell.", "The remaining notes are on the crystal's structure and ground state.", "Nearly all the compounds of Am from which the hull is built are copies of like elements' compounds, so a missing competing phase is likelier than usual.", "A partly filled 5f shell has several states in r²SCAN, and a calculation can end in one that is up to 0.1 eV per atom above the lowest, with another gap and another ranking of the magnetic orders. In our tests against measurement, r²SCAN bound trivalent americium too weakly, by about 0.8 eV for each Am atom, and tetravalent by 0.4. So it can make americium divalent where it really isn't.", "The ground state's moments on americium are the spins alone, without the orbital moments that spin–orbit coupling brings. In trivalent americium, the usual kind, the orbital moment cancels the spin, so americium may really have no moment.", "r²SCAN puts the filled 5f levels of americium too high and the empty ones too low, so the real gap may be much wider than r²SCAN's, as it was by 1.5 to 2 eV in our tests of three dioxides.", "The ground state's two gaps alone don't show whether spin–orbit coupling has inverted the bands.", "With spin–orbit coupling a gap in r²SCAN is usually too narrow, unless the bands are inverted, so it needn't be nearer the real one than the gap without.", "r²SCAN can choose the wrong magnetic order, or give one to a crystal that really has none."], "caution": "Some of these results are doubtful; see the notes after them.", "values": {"electron_mass_mₑ": 12, "electron_masses_by_direction_mₑ": {"along a": 4.1, "along c": "over 50", "along b": "over 50"}, "electron_density_of_states_mass_mₑ": 15, "effective_density_of_conduction_states_at_300_K_per_cm3": 1.4e+21, "conduction_bottom_at": "zone-boundary point k = (0.5, 0.5, 0.5)", "distance_to_the_next_conduction_band_of_its_spin_eV": 2.25, "hole_mass_mₑ": 7.8, "hole_masses_by_direction_mₑ": {"along b": 4.2, "along c": 8.6, "along a": 34}, "hole_density_of_states_mass_mₑ": 8.7, "effective_density_of_valence_states_at_300_K_per_cm3": 6.5e+20, "valence_top_at": "zone-boundary point k = (0.5, 0.5, 0.5)", "distance_to_the_next_valence_band_of_its_spin_eV": 0.19}, "structure": {"cell": {"a": 5.081, "b": 11.242, "c": 7.08}, "sites": [["Na", "2a", 0, 0, 0], ["Na", "2a", 0, 0, 0.4215], ["Na", "2b", 0.5, 0, 0.6747], ["Am", "4e", 0.5, 0.2147, 0.3065], ["B", "2b", 0.5, 0, 0.0855], ["B", "4d", 0, 0.2186, 0.6288], ["O", "2b", 0.5, 0, 0.2811], ["O", "4d", 0, 0.1708, 0.2107], ["O", "4e", 0.5, 0.1052, 0.9887], ["O", "8f", 0.2361, 0.1614, 0.595]], "relaxed_in": "r²SCAN", "starting_structure": "a guess, made by putting other elements into another crystal's structure, with its cell estimated from like compounds, by learned potentials and a fit to DFT's volumes"}, "ground_state": {"method": "r²SCAN", "program": "dft", "energy_above_hull_meV_per_atom": 14, "magnetic_order": "antiferromagnetic"}, "notes_on_the_results": {"notes": ["Electrons, whose edge lies at the zone-boundary point k = (0.5, 0.5, 0.5): 4.13 mₑ along a, 120 along c and 1200 along b, with a harmonic mean of 11.9. Their density-of-states mass, with all bands and valleys, is 14.6 mₑ. At the edge's own wavevector, the next band of its spin lies 2.32 eV higher. Among the states within 0.1 eV of the edge, that vertical distance falls to about 2.25 eV.", "The valence band comes within 0.02 eV of its top at the zone-boundary point k = (0.5, 0.5, 0.5) too.", "The gap of these bands, 0.44 eV, is well under HSE06's, 3.13, so their edges may be other states than the real ones, or have other shapes."], "on_the_method": {"known_error": "We have no test on magnets or on bands as narrow as its electrons' and holes', whose masses depend strongly on the functional, and whose real carriers often hop as small polarons."}}, "run_times": {"this_property": ["r²SCAN single point with band energies, 4 runs (17 atoms, 192 k-points, spin-polarised): from 46 s (bands at 278 k-points) to 3.7 min (bands at 320 k-points) on 16 vCPUs, summing to 9.1 min.", "BoltzTraP2, band interpolation and Boltzmann transport (17 atoms, 8 bands, 332 irreducible k-points): 4 s on 4 vCPUs (AMD EPYC).", "Together these used 2.4 vCPU-hours."]}}